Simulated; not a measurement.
{"formula": "Rb3Ac2BiS6", "space_group": "C2/m", "property": "point defect", "of": {"defect": "interstitial H"}, "method": {"name": "HSE06 supercell at one k-point, with the atoms held where r²SCAN+rVV10 left them after a search in PBEsol, and corrected for its size", "program": "VASP 6.6.1, with our DFT code for the band gap and the permittivities, and pydefect 0.10.1 for the correction", "known_error": "Hydrogen's levels were 0.09 eV from measured ones on average in eight semiconductors, though in wide gaps it came out deep where a shallow state is also seen."}, "notes": ["Charges from +1 to −1 were calculated, in a supercell of 48 atoms whose images lie 11.8 Å apart. There, at one mean-value k-point, away from Γ, VASP relaxed twelve defect structures with PBEsol, and then, with r²SCAN+rVV10, the best at each charge that the defect held. A relaxation stops, often at its first step in the second functional, once it is predicted to gain under 4 meV more in the first or 8 meV in the second, and that gain is counted. One that runs out of steps may have up to 50 meV left. The size correction (after Kumagai and Oba) uses a static permittivity of 9 to 22 by axis.", "Only its likeliest places were calculated, so a lower one may have been missed. Only the nearest neighbours are listed, so longer bonds may be left out.", "In such a compound of Bi, HSE06's gap may be too wide as well as too narrow, and the levels' depths err with it.", "The remaining notes are on the crystal's structure and ground state.", "Without spin–orbit coupling, the gap in r²SCAN+rVV10 of a compound of Pb, Bi or Po can be far wider than the real one, as it is in PbTe and Bi₂Te₃.", "With spin–orbit coupling a gap in r²SCAN+rVV10 is usually too narrow, so it needn't be nearer the real one than the gap without."], "structure": {"cell": {"a": 7.508, "b": 13.004, "c": 8.04, "beta": 108.14}, "sites": [["Rb", "2a", 0, 0, 0], ["Rb", "4g", 0, 0.3337, 0], ["Bi", "2d", 0, 0.5, 0.5], ["Ac", "4h", 0, 0.1667, 0.5], ["S", "4i", 0.2467, 0, 0.7055], ["S", "8j", 0.2295, 0.3391, 0.7059]], "relaxed_in": "r²SCAN+rVV10", "starting_structure": "a calculated one from the Alexandria database"}, "values": {"host_band_gap_eV": 3.76, "stable_charges": [1, -1], "transition_levels": [{"charges": "+1/-1", "above_valence_band_eV": 2.24, "below_conduction_band_eV": 1.52}]}, "ground_state": {"method": "r²SCAN+rVV10", "program": "our DFT code", "energy_above_hull_meV_per_atom": 3, "magnetic_order": "none"}, "notes_on_the_results": {"notes": ["VASP then ran HSE06 on three of the defect's structures and on the perfect cell, with the atoms held. Those are the states that were stable in r²SCAN or might become so, and the hybrid hasn't tested any other charge. The valence-band top is the perfect cell's highest level, moved by r²SCAN's step from its k-point to the true top, and the gap of 3.8 eV is HSE06's by our DFT code. These values leave out spin–orbit coupling, which narrows the ground state's gap by 0.53 eV.", "As the Fermi level rises through the gap, the defect's charge goes from +1 to −1. (+1/−1) lies 2.24 eV above the valence-band top and 1.52 eV below the conduction-band bottom. It takes more than one electron at once (negative U), and there the charge 0 lies 0.40 eV higher.", "Counting from the valence-band top, the study from r²SCAN+rVV10's energies, in the same gap, has (+1/−1) at 2.14 eV.", "At a charge of +1, it has 1 S at 1.36 Å. At a charge of −1, it has 1 Ac at 2.27 Å and 3 Rb at 2.69 Å."]}, "run_times": {"this_property": ["Our DFT code, r²SCAN single point, 2 runs (12 atoms): 9 s (3×3×3 k-mesh) and 23 s (5×5×5 k-mesh) on 4 vCPUs (AMD EPYC).", "Our DFT code, r²SCAN single point with band energies, 3 runs (12 atoms, 3×3×3 k-mesh): from 13 s (bands at 75 k-points) to 14 s (bands at 78 k-points) on 16 vCPUs (AMD EPYC), summing to 40 s.", "Our DFT code, r²SCAN single point with band energies (12 atoms, 63 k-points, bands at 4 k-points): 28 s on 4 vCPUs (AMD EPYC).", "Our DFT code, HSE06 single point with band energies (12 atoms, 18 k-points, bands at 6 k-points): 3.9 min on 16 vCPUs (AMD EPYC).", "Our DFT code, r²SCAN DFPT Γ-point phonons, permittivity and Born charges with their ground state (12 atoms, 3×3×3 k-mesh, 4×4×4 k-mesh for the field's response in a reduced basis, 384-point k-mesh for the sum of the electric susceptibility): 3.8 min on 16 vCPUs (AMD EPYC).", "pydefect, finite-size charge corrections, 14 runs: 1 to 2 s each on 4 vCPUs (AMD EPYC), summing to 26 s.", "Its runs, timed or not, include those on the perfect crystal, and the semilocal search for the defect's structures."]}}